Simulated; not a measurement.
{"formula": "Ni2Rh4Cu3", "space_group": "C2/m", "property": "magnetic ground state among collinear orders", "method": {"name": "r²SCAN", "program": "dft", "known_error": "On metals of V to Ni other than oxides and halides in our tests, it told rightly whether a magnet has a net moment or is an antiferromagnet in 82 of 96, made strong magnets' net moments 14% too large on average, and gave moments to 13 of 22 that have no magnetic order. Its competing phases and elements may have used any of our builds. Put on one zero, their energies agreed within 0.13 meV per atom in nine of ten, but about one magnetic run in fifty ended in another state."}, "notes": ["The moments are spins alone, and a site's is that within a sphere whose radius is about 0.4 of its atom's shortest bond.", "A label such as Rh1 counts that element's sites, in the structure's order.", "Moments that are too large can reverse the polarisation's sign, as they do in iron.", "In our tests r²SCAN made most magnetic metals' net moments too large, a few by over half. A weak moment can be several times too large, and even a large one may not be real."], "caution": "Some of these results are doubtful; see the notes after them.", "values": {"magnetic_order": "ferromagnetic", "kind_of_order_is_decided_in_this_method": true, "net_moment_μB_per_formula_unit": 5.48, "magnetisation_T": 0.57, "site_moments_μB": {"Ni": 0.94, "Rh1": 0.9, "Rh2": 0.83, "Cu1": 0.14, "Cu2": 0.09}, "spin_polarisation_at_fermi_level_percent": -33, "list_of_orders": [{"order": "parallel spins", "energy_meV_per_magnetic_atom": 0}, {"order": "spins opposed in none of the Ni–Ni pairs at 2.53 Å, none of the Ni–Rh2 pairs at 2.59 Å, all of the Rh2–Rh2 pairs at 2.64 Å, all of the Rh1–Rh1 pairs at 2.64 Å and none of the Ni–Rh2 pairs at 2.64 Å (0.4 μB on Rh)", "energy_meV_per_magnetic_atom": 22}, {"order": "spins opposed in none of the Ni–Ni pairs at 2.53 Å, all of the Ni–Rh2 pairs at 2.59 Å, all of the Rh2–Rh2 pairs at 2.64 Å, none of the Rh1–Rh1 pairs at 2.64 Å and none of the Ni–Rh2 pairs at 2.64 Å (0.2 to 0.6 μB on Rh)", "energy_meV_per_magnetic_atom": 24}]}, "structure": {"cell": {"a": 11.189, "b": 3.703, "c": 5.747, "beta": 108.81}, "sites": [["Ni", "4i", 0.3277, 0, 0.0036], ["Rh", "4i", 0.2219, 0, 0.3267], ["Rh", "4i", 0.4484, 0, 0.6763], ["Cu", "2a", 0, 0, 0], ["Cu", "4i", 0.1109, 0, 0.6717]], "relaxed_in": "r²SCAN", "starting_structure": "a calculated one from the Alexandria database"}, "ground_state": {"method": "r²SCAN", "program": "dft", "energy_above_hull_meV_per_atom": 66}, "notes_on_the_results": {"notes": ["By their coarse meshes of k-points, the list's energies can be several meV off.", "The polarisation is averaged over about 0.1 eV, and is negative since it favours the minority spin.", "This is the lowest state found from 34 collinear starts. The list's distances and energies, per Ni or Rh atom, are from rougher runs with fewer k-points, on the structure relaxed from parallel spins. With the two compared states relaxed and with the full k-points, the best other state lies 20 meV per Ni or Rh atom higher. The list leaves out further states, from +28 up.", "The ground state leaves out spin–orbit coupling, which is strong on Rh, and can change or remove the moments, and with them the order and any gap."]}}